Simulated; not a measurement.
{"formula": "BaLa2ZnO5", "space_group": "I4/mcm", "property": "point defect", "of": {"defect": "N on O's site", "site": ["O", "16l", 0.1452, 0.6452, 0.3661]}, "method": {"name": "r²SCAN supercell at one k-point, searched from several starting structures in PBEsol, relaxed in VASP, given its energies by single points in our DFT code, corrected for its size, and set against HSE06's band edges", "program": "VASP 6.6.1 for the supercells' structures, with our DFT code for their energies, our DFT code for the band edges and the permittivity, and pydefect 0.10.1 for the correction", "known_error": "Twenty-four acceptors' levels were 0.26 eV from measured ones on average, and mostly too deep; formation energies were 0.5 eV off for Schottky and Frenkel pairs, nearly all in halides, and a like calculation of neutral oxygen vacancies was 0.8 eV off. All those tests but the oxygen vacancies' had VASP's energies for the supercells, and not our DFT code's. The cells weren't relaxed again in our DFT code, which would usually change the energies only slightly. A capture's relaxation and emission peak are more sensitive to that."}, "notes": ["The remaining notes are on the crystal's structure and ground state.", "The gap in r²SCAN is typically 20 to 30% too narrow, by our tests."], "caution": "Some of these results are doubtful; see the notes after them.", "structure": {"cell": {"a": 6.905, "c": 11.588}, "sites": [["Ba", "4a", 0, 0, 0.25], ["La", "8h", 0.1747, 0.6747, 0], ["Zn", "4b", 0, 0.5, 0.25], ["O", "4c", 0, 0, 0], ["O", "16l", 0.1452, 0.6452, 0.3661]], "relaxed_in": "r²SCAN", "starting_structure": "a measured one from the Crystallography Open Database"}, "values": {"host_band_gap_eV": 4.65, "stable_charges": null, "transition_levels": [{"charges": "+3/+2", "above_valence_band_eV": null, "below_conduction_band_eV": null}, {"charges": "+2/0", "above_valence_band_eV": null, "below_conduction_band_eV": null}, {"charges": "0/-1", "above_valence_band_eV": 1.73, "below_conduction_band_eV": 2.92}], "formation_energy_with_fermi_level_at_valence_band_top_eV": {"+3": null, "+2": null, "+1": null, "0": 2.66, "-1": 4.39}, "formation_energy_with_fermi_level_in_mid_gap_eV": 2.06, "growth_for_these_energies": {"favours_the_defect": "most", "chemical_potentials_from_elements_at_0_K_eV": {"N": -1.03, "O": -3.53}, "in_equilibrium_with": ["N₂ gas at 1000 K and 1 bar", "solid La₂O₃ from the Materials Project", "solid BaZn₁₃ from the Materials Project", "solid BaLa₂O₄ from the Materials Project"]}, "unpaired_electrons": {"+3": null, "+2": null, "0": 1, "-1": 0}, "capture_of_a_carrier": {"charge_before": 0, "captures": "electron", "zero_phonon_line_eV": 2.92, "relaxation_energy_eV": 0.9, "mean_phonon_energy_meV": 52, "huang_rhys_factor": 17.1, "classical_barrier_to_nonradiative_capture_eV": 1.14, "emission_peak_if_radiative_eV": 2.02, "emission_width_at_300_K_eV": 0.58}}, "ground_state": {"method": "r²SCAN", "program": "our DFT code", "energy_above_hull_meV_per_atom": 0, "magnetic_order": "none"}, "notes_on_the_results": {"notes": ["Charges from +3 to −1 were calculated, in a supercell of 72 atoms whose images lie 9.8 Å apart. There, at one mean-value k-point, away from Γ, VASP relaxed 20 defect structures with PBEsol, and then, with r²SCAN, the best at each charge that the defect held. A relaxation stops, often at its first step in the second functional, once it is predicted to gain under 4 meV more in the first or 8 meV in the second, and that gain is counted. One that runs out of steps may have up to 50 meV left. The size correction (after Kumagai and Oba) uses a static permittivity of 25 to 34 by axis. Of two sites it is on the one that is lowest at a charge of −1, by 0.71 eV in PBEsol. Its other charges were started only there, and on another site its levels may differ.", "Aligned by the mean electrostatic potential, HSE06's valence-band top lies 0.75 eV below r²SCAN's, and its conduction-band bottom 0.29 eV above r²SCAN's, whose gap is 3.61 eV with the supercell's settings. Unless it is said below, a deep level stays put while those edges move, so its depth changes by that edge's shift.", "The formation energies and levels are from single points in our DFT code with r²SCAN, at the same k-point, on the structures that VASP relaxed: the perfect cell's and the defect's at charges of +3, +2, +1, 0 and −1. The elements' energies are our DFT code's too, as the chemical potentials are. The structures, the spins, the orbitals that decide which states count and the relaxation that follows a capture are VASP's. So are r²SCAN's own gap and band edges above.", "A charge between +2 and 0 may be stable too.", "At a charge of −1, it has 1 Zn at 1.92 Å and 3 La at 2.27 to 2.66 Å, where O had 1 Zn at 1.95 Å and 3 La at 2.35 to 2.71 Å. At a charge of 0, with one unpaired electron and 69% of the atoms' spin on one N, it has 1 Zn at 1.92 Å and 3 La at 2.43 to 2.66 Å, where O had 1 Zn at 1.95 Å and 3 La at 2.35 to 2.71 Å. At a charge of +2, with one unpaired electron and 86% of the atoms' spin on one N and one O, it has 1 O at 1.35 Å, 1 Zn at 2.00 Å and 2 La at 2.62 Å, where O had 1 Zn at 1.95 Å and 3 La at 2.35 to 2.71 Å (of which 1 La is now 4.42 Å away), and lies 2.3 Å off the site, and one O atom has moved 1.3 Å towards the defect's site. At a charge of +3, with two unpaired electrons and 79% of the atoms' spin on one N and one O, it has 1 O at 1.27 Å, 1 Zn at 1.98 Å and 2 La at 2.71 Å, where O had 1 Zn at 1.95 Å and 3 La at 2.35 to 2.71 Å (of which 1 La is now 4.27 Å away), and lies 2.1 Å off the site, and one O atom has moved 1.4 Å towards the defect's site.", "At a charge of 0 the defect can capture an electron from the conduction-band bottom, which frees 2.92 eV. The atoms then move, by 2.2 amu^½ Å in mass-weighted distance, and give 0.90 eV to phonons, so the emission peaks at 2.02 eV. Of that relaxation, 0.35 eV is the correction for the cell's size, mostly for the ions' polarisation beyond it. The motion and its forces are only those within the cell. By the forces that set off that motion, the phonons' mean energy is 52 meV, and so the Huang–Rhys factor is 17. That makes the band 0.51 eV wide at half its height in the cold, and 0.58 eV at 300 K. The two states' parabolas cross 1.1 eV up, which is the classical barrier to capture without light. Any error in HSE06's gap passes into these energies. Stiff modes rule the phonons' mean energy, so the Huang–Rhys factor is a lower bound. In our tests in GaN, this method's emission peaks were 0.15 to 0.9 eV too low.", "Much of the conduction-band bottom lies on La, whose 4f levels r²SCAN misplaces, so the defect's levels are less sure than usual.", "N₂ and O₂ are taken as no richer than at 1000 K and 1 bar, and all else is at 0 K. With the Fermi level near enough to the valence-band top, or less than 0.26 eV below the conduction-band bottom, its energy is below zero, so it would form until it had pushed the Fermi level back.", "Each charge's spin was chosen at a k-point that splits degenerate levels, and in PBEsol unless another came close there, so a higher one may be the true one. At a charge of +2 and +3 it has moved so far that it is really an interstitial beside a vacancy. Only the nearest neighbours are listed, so longer bonds may be left out. HSE06 often makes so wide a gap too narrow, by a few tenths of an eV or, in the widest, by over 2 eV, so levels may lie further from one edge or both than is given, and one just inside the true gap may be missed. The edges' error also passes into the formation energies of charged states, and of those with a shallow or localised carrier.", "With two or more holes, this defect may have a lower structure than the search found, since the atoms around it can then bond or move in more ways than were tried. So the values that this is likeliest to change aren't given, and the others are for the structures that were found."]}, "run_times": {"this_property": ["Our DFT code, r²SCAN single point, 7 runs: from 10 s (18 atoms, 32 k-points) to 91 s (72 atoms, 1 k-point, spin-polarised) on 4 vCPUs, summing to 7.5 min.", "Our DFT code, HSE06 single point with band energies (18 atoms, 16 k-points, bands at 1 k-point): 37 s on 16 vCPUs (AMD EPYC).", "Our DFT code, r²SCAN single point with band energies (18 atoms, 75 k-points, bands at 4 k-points): 11 s on 4 vCPUs (AMD EPYC).", "Our DFT code, r²SCAN DFPT Γ-point phonons, permittivity and Born charges with their ground state (18 atoms, 32 k-points, further k-points of its own for the field's response): 23 s on 16 vCPUs (AMD EPYC).", "pydefect, finite-size charge corrections, 24 runs: 2 to 4 s each on 4 vCPUs, summing to 54 s.", "Its runs, timed or not, include those on the perfect crystal, and any on an element, but not those behind its hull of competing phases."]}}